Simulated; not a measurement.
{"formula": "Sr2Ti7O16", "space_group": "R-3", "property": "refractive index and optical absorption", "method": {"name": "r²SCAN by independent particles, moved to HSE06's gap, without excitons, local fields, phonons or spin–orbit coupling", "program": "dft", "known_error": "In our tests on 54 crystals with direct gaps over 1.2 eV, it missed the refractive index measured below the gap by 3% on average, while Abbe numbers were about a quarter too high, and absorption near the edge was often only half the measured."}, "notes": ["The onsets share the error of HSE06's gap. In our tests on 35 oxides of early transition metals to which it gave over 4 eV, HSE06's gap was always wider than the measured one, mostly an edge of absorption, by 1.0 eV on average.", "Coordinates of k are in the reciprocal axes of the conventional cell.", "The remaining notes are on the crystal's structure and ground state.", "The gap in r²SCAN is typically 20 to 30% too narrow, by our tests."], "values": {"refractive_index_at_long_wavelengths": 2.34, "electronic_permittivity": 5.47, "refractive_index_at_589_nm": 2.43, "refractive_index_at_589_nm_by_polarisation": {"across c": 2.39, "along c": 2.5}, "birefringence_at_long_wavelengths": 0.094, "birefringence_at_589_nm": 0.108, "abbe_number": 20, "onset_of_direct_absorption_at_1_per_μm_eV": 4.29, "onset_above_band_gap_eV": 0.13, "onset_of_direct_absorption_at_10_per_μm_eV": 4.46, "direct_absorption_at_589_nm_per_μm": 0, "efficiency_of_an_ideal_solar_cell_0.5_μm_thick_by_direct_absorption_percent": 0.0}, "structure": {"cell": {"a": 6.094, "c": 25.025}, "sites": [["Sr", "6c", 0, 0, 0.3333], ["Ti", "3a", 0, 0, 0], ["Ti", "18f", 0.0007, 0.3731, 0.8831], ["O", "6c", 0, 0, 0.2323], ["O", "6c", 0, 0, 0.4322], ["O", "18f", 0.0059, 0.2698, 0.9551], ["O", "18f", 0.0171, 0.2837, 0.1373]], "relaxed_in": "r²SCAN", "starting_structure": "a guess, made by putting other elements into a known structure and scaling its cell"}, "ground_state": {"method": "r²SCAN", "program": "dft", "energy_above_hull_meV_per_atom": 69, "magnetic_order": "none"}, "notes_on_the_results": {"notes": ["Every transition is moved up by 1.18 eV, which makes the least direct gap 4.22 eV, as in HSE06. The band gap in HSE06 is 4.16 eV, and without phonons nothing is absorbed between the two.", "The transition across r²SCAN's least direct gap, at the zone-boundary point k = (0, 0, 1.5), is forbidden or nearly so: its Kane energy 2|p|²/m is under 0.01 eV. The first transition at that point whose mean Kane energy is 1 eV or more lies 0.45 eV higher.", "The polarisations' onsets lie close together: their spread, from where one reaches 1 per μm to where all do, is 0.02 eV.", "Up to 11 eV, the mean ε₂, smoothed, has peaks of 8.3 at 5.9 eV and 7.2 at 7.5 eV."]}, "run_times": {"this_property": ["HSE06 single point with band energies (25 atoms, 49 k-points, bands at 2 k-points): 91 s on 16 vCPUs (AMD EPYC).", "r²SCAN single point with independent-particle optics, 2 runs (25 atoms, 81 k-points): 40 s (1 k-point for the optics, 82 empty bands) and 8.1 min (109 empty bands) on 4 vCPUs.", "Together these used 59 vCPU-minutes."]}}